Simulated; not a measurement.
{"formula": "Ca2MgPt2Ge3", "space_group": "Cm", "property": "optical response and colour of a metal", "method": {"name": "r²SCAN", "program": "dft", "known_error": "In our tests on 21 metals, its reflectance near 633 nm missed the measured one by 4 percentage points in the median, but by 19 to 28 in copper, TiN and AuAl₂, and in an earlier test by 38 in VN."}, "notes": ["The spectrum is that of independent particles, without local fields or spin–orbit coupling. The free electrons' damping isn't calculated, but taken as 0.1 eV. The transitions between bands are smeared by 0.1 eV, and their lifetimes, which would smooth peaks and dips, are left out.", "A reflectance is a flat surface's at normal incidence, and the colour is that of its mirror reflection in daylight. They and ε are means over polarisations. The film is free-standing and has that mean ε, and the sunlight is AM1.5G. The sphere is far smaller than the wavelength, and a value for a range is a mean over photon energy.", "The lowest plasmon is taken as the first energy at which ε₁ rises through zero with an ε₂ under 2, or under 5 if that zero is sharp. The strongest peak of energy loss can lie far higher. Over 8 eV ε₁ often grazes zero, so the plasmon can be many eV wide, and another zero could have counted. Its energy hasn't been tested against measurement."], "structure": {"cell": {"a": 10.426, "b": 4.295, "c": 6.946, "beta": 92.25}, "sites": [["Ca", "2a", 0, 0, 0], ["Ca", "2a", 0.1521, 0, 0.5175], ["Mg", "2a", 0.4255, 0, 0.317], ["Pt", "2a", 0.2797, 0, 0.9941], ["Pt", "2a", 0.8689, 0, 0.5347], ["Ge", "2a", 0.4406, 0, 0.7128], ["Ge", "2a", 0.707, 0, 0.8174], ["Ge", "2a", 0.7236, 0, 0.2148]], "relaxed_in": "r²SCAN", "starting_structure": "a calculated one from the Open Quantum Materials Database"}, "values": {"unscreened_plasma_energy_of_free_electrons_eV": 3.8, "least_unscreened_plasma_energy_over_polarisations_eV": 2.94, "polarisation_of_plasmon_and_onset": "in the direction in which the crystal conducts best", "lowest_plasmon_eV": 14.37, "interband_onset_eV": null, "reflectance_percent": {"450 nm": 48, "550 nm": 48, "633 nm": 49, "650 nm": 50}, "permittivity_at_633_nm": {"ε1": 0.46, "ε2": 16}, "interband_ε2": {"0.5 eV": 51, "0.75 eV": 33, "1 eV": 24, "1.25 eV": 25, "1.5 eV": 18, "2 eV": 16, "3 eV": 11, "5 eV": 7.6}, "colour_CIELAB": {"L*": 75, "a*": 0, "b*": 1, "C*": 1}, "sunlight_absorbed_by_an_opaque_piece_percent": 46, "daylight_through_a_10_nm_film_percent": 29, "width_of_hyperbolic_range_eV": 0.0, "absorption_of_a_small_sphere_in_water_um2_per_um3": {"400 to 700 nm": 18, "700 to 1350 nm": 6.8}, "mean_interband_ε2_from_800_to_2500_nm": 29}, "ground_state": {"method": "r²SCAN", "program": "dft", "energy_above_hull_meV_per_atom": 70, "magnetic_order": "none"}, "notes_on_the_results": {"notes": ["The free electrons' plasma energy is 3.80 eV (4.8 along b, 3.5 perpendicular to the bc plane and 2.9 along c). The plasmon is given for light polarised in the direction in which the crystal conducts best. That polarisation's ε₁ first rises through zero at 1.92 eV, but with an ε₂ of 12 that is too damped to count as a plasmon. The lowest zero that is sharp, or has little loss, is the plasmon at 14.37 eV.", "For light polarised in the direction in which the crystal conducts best, the ε₂ of the transitions between bands is already over 1 at 0.3 eV, the lowest energy that is looked at, so no onset is given. A clear window, in which it stays under 1 just above the plasmon, is looked for only where the plasmon lies under 5 eV.", "At 633 nm, by axis, ε is −1.9 + 20i at 30° from c, 0.41 + 12i along b and 2.9 + 17i at 32° from a. Depending on the polarisation, the reflectance runs from 44 to 56%, a contrast of 11 points by the unrounded values.", "The absorption of a small sphere of it in water has no strong, clear peak between 0.5 and 5 eV, but rises to 62 μm² per μm³ by 5 eV. The sphere's plasmon needs ε₁ near −3.5 and a small ε₂.", "From 0.91 eV to 6.45 eV, ε₁ is negative for one polarisation and positive for another. But to count as hyperbolic it has to be larger in size than ε₂ in both, and no such range is 0.05 eV wide. Within that stretch it comes nearest at 5.60 eV, where ε is −2.2 + 8.1i along b and 1.5 + 5.9i at 9° from a."]}, "run_times": {"this_property": ["r²SCAN single point with independent-particle optics (8 atoms, 400 k-points, 200-point k-mesh for the optics, 121 bands, k·p interpolation between the k-points): 2.6 min on 4 vCPUs (AMD EPYC)."]}}